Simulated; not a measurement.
{"material": "amorphous SiO₂/largely crystalline HfO₂ with an oxide layer of 50% Ca and 50% Sc", "family": "dipole layers between amorphous silica and largely crystalline hafnia", "design": {"dopant": "Sc", "codopant": "Ca", "share": 50}, "added_cations_1e14_per_cm2": {"Ca": 3.63, "Sc": 3.63}, "method": "Learned potentials made this structure. NEP89 quenched the two films, and PET-MAD relaxed them, and then, with every mass set to 25 u, melted the middle of the stack at 5000 K, held it at 3200 K for 4.5 ps, cooled it to 1400 K in 9 ps and then to 100 K, and relaxed it. r²SCAN at 500 eV (PAW, Γ point, dipole correction) then relaxed it for up to 12 steps, towards 0.12 eV/Å. Atoms tagged 0 stayed where the potentials put them, and those tagged 2 moved as one body. The undoped stacks' and crystalline oxides' values were calculated beforehand in the DFT code, with the same PAW files. A threshold shift is the vacuum step of a blank, which is the same stack with a layer of HfO₂, less this stack's.", "check_against_measurements": "This method missed its check: for six elements, differences between mean shifts were 0.32 V off, where 0.25 was allowed and predicting no change gives 0.44. That supports a large change's direction, and not its size. The other quantities are unchecked. No measured shift was compared for Ca. Measured with Sc alone, in other stacks: −0.05 V for a whole film of its oxide, with fixed charge taken out (Adachi et al., ECS Transactions 11(4), 157, 2007).", "limits": "There is no silicon channel, gate metal or fixed charge, and the layer was put at the interface by hand. The potentials have no explicit long-range electrostatics. PET-MAD's energies favour large dipoles more than r²SCAN's do, so it probably exaggerates differences between layers. The slab's free faces can set its gap. The melt's height is fixed by an assumed volume for each oxide, which the added thickness mostly repeats.", "note": "This is one small glass. Its step scatters from glass to glass by 0.6 to 1.2 V, depending on the layer, so only the mean of many is a prediction. A state's shares are as the DFT code divides it among the atoms, and another division would give other shares.", "zero_of_the_shifts": "The blank only adds HfO₂ to HfO₂, which should shift nothing, yet its vacuum step lies 0.26 ± 0.05 V from that of the stack with no layer, for an unknown cause. So the zero of these shifts is unsure by about that much, and those from the blank were mostly more negative than the measured ones.", "threshold_shift_of_all_cells_V": {"mean": -0.496, "standard_error": 0.076, "cells": 128, "mean_from_the_stack_with_no_layer": -0.231}, "r2SCAN": {"vacuum_step_hafnia_less_silica_eV": -0.814, "slab_gap_eV": 3.646, "highest_filled_state_shares": {"O": 0.92, "Si": 0.0, "Hf": 0.04, "Ca": 0.03, "Sc": 0.0}, "lowest_empty_state_shares": {"O": 0.27, "Si": 0.0, "Hf": 0.17, "Ca": 0.01, "Sc": 0.54}, "threshold_shift_V": -1.041, "largest_force_left_eV_per_angstrom": 0.112, "dopants": {"Ca": {"effective_coordination_number": 5.46, "oxygen_bond_angstrom": 2.335, "share_of_its_oxygens_on_Si": 0.39, "share_of_its_oxygens_on_Hf": 0.56}, "Sc": {"effective_coordination_number": 4.47, "oxygen_bond_angstrom": 2.042, "share_of_its_oxygens_on_Si": 0.21, "share_of_its_oxygens_on_Hf": 0.79}}, "Si_O_Si_bridges": 44, "oxygens_on_one_Si": 8, "O_O_bonds": 0}, "structure_from_the_learned_potentials": {"cell_angstrom": [10.5, 10.5, 28.0], "elements": "O O O O O O O O O O Si O O Si O Si O Si Si Si O O Si O Si Si O O O O O O O O O Si Si Si Si O O O O Si Si Si Si O O O O O O Si O Si Si Si O Si Si O O O Si O O O O O O O Hf O O Hf O O O Hf Hf O Hf O Hf Hf Hf Hf O Hf O O Hf O O O Hf Hf Hf O O O O O O O O O O O O Hf Hf O Hf Hf O O O Hf O O Hf O O O O O Hf O O O O O O Hf O O Hf O O O O Hf O Ca O Sc O Sc Ca Ca O O O O O O Sc Sc O Ca", "tags": "000000101001100110010111001110000001011111110011010100101011101010111111111211222211112211212122112222211112221211221211111121212122122122112222111111111111111111", "positions_angstrom": [[5.554, 1.892, 6.037], [6.562, 4.452, 5.528], [10.26, 9.547, 7.474], [0.335, 1.472, 8.593], [4.855, 10.169, 7.401], [3.696, 0.195, 5.06], [10.186, 3.337, 11.01], [0.95, 10.071, 5.147], [2.12, 10.474, 11.874], [6.982, 8.707, 7.502], [5.445, 3.518, 6.331], [0.886, 8.227, 12.308], [3.716, 2.073, 13.528], [2.313, 3.588, 5.964], [0.058, 5.784, 7.74], [3.525, 7.431, 9.484], [0.303, 5.659, 12.34], [0.138, 5.9, 6.125], [1.889, 1.726, 8.196], [0.755, 9.838, 12.544], [4.656, 7.613, 8.306], [2.182, 6.941, 8.742], [10.251, 7.1, 11.778], [8.035, 3.896, 9.579], [2.177, 0.62, 5.521], [10.296, 10.442, 8.803], [8.128, 3.886, 12.407], [3.276, 8.954, 10.05], [8.107, 1.751, 11.056], [8.821, 9.131, 5.444], [3.919, 3.954, 5.873], [5.776, 3.847, 7.921], [0.394, 7.495, 5.775], [2.238, 0.575, 7.129], [6.264, 9.827, 5.261], [5.718, 10.107, 11.293], [7.304, 8.705, 5.889], [4.972, 2.441, 12.546], [0.838, 6.118, 9.144], [8.856, 7.454, 12.369], [8.879, 10.338, 9.549], [6.117, 5.486, 9.911], [3.918, 6.421, 10.731], [0.853, 4.347, 11.51], [7.601, 5.665, 5.971], [6.919, 4.729, 8.725], [8.578, 0.227, 11.091], [5.0, 9.072, 12.238], [7.612, 5.646, 7.593], [4.825, 3.809, 11.626], [9.173, 5.46, 5.524], [9.875, 10.477, 12.006], [2.057, 3.175, 7.512], [10.387, 9.056, 5.931], [0.899, 9.752, 9.751], [5.102, 0.3, 5.917], [5.188, 5.4, 11.252], [5.566, 8.991, 8.267], [1.395, 4.876, 10.049], [2.341, 10.258, 10.264], [8.595, 3.273, 10.97], [7.103, 7.134, 5.434], [5.781, 6.08, 12.559], [1.957, 2.213, 5.098], [7.763, 3.282, 13.878], [1.336, 4.87, 5.614], [5.813, 9.669, 9.72], [2.807, 8.785, 14.994], [1.784, 3.586, 12.535], [10.368, 6.981, 10.13], [2.722, 1.18, 9.529], [7.319, 9.961, 11.747], [3.05, 0.594, 18.818], [3.047, 2.316, 17.7], [8.255, 9.851, 18.849], [1.264, 7.334, 21.407], [4.803, 0.011, 15.137], [6.766, 4.243, 17.822], [8.263, 5.968, 22.883], [10.014, 4.669, 22.512], [4.766, 2.085, 21.41], [4.766, 5.966, 22.879], [10.181, 5.9, 18.735], [4.916, 1.836, 19.276], [1.162, 2.964, 17.3], [3.043, 6.082, 18.813], [6.512, 9.918, 22.509], [6.516, 4.672, 22.51], [3.372, 5.475, 14.029], [6.394, 0.278, 18.756], [6.512, 8.445, 21.117], [1.72, 1.917, 15.528], [1.263, 2.083, 21.411], [9.61, 4.38, 17.482], [1.262, 8.774, 22.932], [8.262, 0.716, 22.887], [2.844, 0.307, 14.9], [9.989, 0.41, 18.778], [10.012, 9.92, 22.51], [3.015, 3.195, 21.126], [10.014, 3.195, 21.124], [8.261, 8.775, 22.929], [4.767, 3.525, 22.936], [4.482, 4.745, 18.613], [1.486, 4.727, 18.438], [1.212, 7.219, 19.184], [2.723, 10.208, 16.946], [4.76, 0.716, 22.882], [10.014, 8.445, 21.12], [3.014, 8.446, 21.12], [10.272, 6.909, 16.908], [8.263, 7.333, 21.405], [2.637, 3.746, 14.362], [10.276, 9.706, 16.914], [4.763, 7.334, 21.405], [3.015, 4.669, 22.512], [1.061, 1.886, 19.187], [1.264, 5.964, 22.88], [3.112, 7.387, 17.267], [4.938, 3.13, 17.551], [6.353, 9.703, 16.948], [7.999, 4.541, 14.914], [4.68, 8.59, 16.313], [1.006, 4.33, 15.591], [8.265, 3.526, 22.937], [8.453, 1.99, 14.612], [10.011, 5.916, 20.924], [1.306, 9.809, 18.992], [8.264, 2.083, 21.412], [6.531, 1.728, 17.112], [1.263, 3.523, 22.94], [3.006, 0.667, 20.925], [4.618, 9.852, 18.817], [3.014, 5.918, 20.926], [10.009, 0.667, 20.927], [1.42, 8.609, 17.375], [4.763, 8.774, 22.933], [6.511, 0.668, 20.926], [6.327, 6.004, 18.718], [6.165, 7.043, 17.086], [1.261, 0.715, 22.884], [6.515, 5.917, 20.922], [6.516, 3.196, 21.123], [3.012, 9.921, 22.51], [8.33, 1.916, 19.269], [3.553, 7.554, 13.168], [5.345, 7.708, 14.749], [9.838, 5.276, 15.668], [9.92, 1.731, 17.102], [9.827, 0.502, 15.305], [8.205, 8.43, 17.054], [5.507, 5.46, 14.856], [4.313, 3.693, 15.786], [8.235, 9.856, 15.069], [6.203, 2.717, 13.673], [5.287, 1.169, 11.568], [8.301, 6.721, 19.095], [0.84, 10.34, 14.078], [8.2, 2.897, 17.591], [6.681, 0.553, 15.393], [4.743, 7.118, 19.395], [6.911, 8.028, 13.082]]}, "structure_after_r2SCAN": {"cell_angstrom": [10.5, 10.5, 28.0], "elements": "O O O O O O O O O O Si O O Si O Si O Si Si Si O O Si O Si Si O O O O O O O O O Si Si Si Si O O O O Si Si Si Si O O O O O O Si O Si Si Si O Si Si O O O Si O O O O O O O Hf O O Hf O O O Hf Hf O Hf O Hf Hf Hf Hf O Hf O O Hf O O O Hf Hf Hf O O O O O O O O O O O O Hf Hf O Hf Hf O O O Hf O O Hf O O O O O Hf O O O O O O Hf O O Hf O O O O Hf O Ca O Sc O Sc Ca Ca O O O O O O Sc Sc O Ca", "tags": "000000101001100110010111001110000001011111110011010100101011101010111111111211222211112211212122112222211112221211221211111121212122122122112222111111111111111111", "positions_angstrom": [[5.554, 1.892, 6.037], [6.562, 4.452, 5.528], [10.26, 9.547, 7.474], [0.335, 1.472, 8.593], [4.855, 10.169, 7.401], [3.696, 0.195, 5.06], [10.212, 3.344, 10.922], [0.95, 10.071, 5.147], [2.104, 10.486, 11.875], [6.982, 8.707, 7.502], [5.445, 3.518, 6.331], [0.908, 8.206, 12.248], [3.712, 2.153, 13.295], [2.313, 3.588, 5.964], [0.058, 5.784, 7.74], [3.49, 7.483, 9.445], [0.317, 5.606, 12.31], [0.138, 5.9, 6.125], [1.889, 1.726, 8.196], [0.727, 9.807, 12.495], [4.656, 7.613, 8.306], [2.1, 7.079, 8.739], [10.252, 7.063, 11.822], [8.048, 3.858, 9.486], [2.177, 0.62, 5.521], [10.296, 10.442, 8.803], [8.112, 4.037, 12.237], [3.288, 8.997, 10.045], [8.151, 1.798, 11.064], [8.821, 9.131, 5.444], [3.919, 3.954, 5.873], [5.776, 3.847, 7.921], [0.394, 7.495, 5.775], [2.238, 0.575, 7.129], [6.264, 9.827, 5.261], [5.724, 10.227, 11.203], [7.304, 8.705, 5.889], [4.971, 2.538, 12.359], [0.788, 6.201, 9.13], [8.949, 7.384, 12.63], [8.854, 10.373, 9.494], [6.17, 5.562, 9.875], [3.902, 6.465, 10.659], [0.884, 4.358, 11.387], [7.601, 5.665, 5.971], [6.919, 4.729, 8.725], [8.578, 0.271, 11.032], [4.979, 9.273, 12.187], [7.612, 5.646, 7.593], [4.826, 3.929, 11.506], [9.173, 5.46, 5.524], [9.867, 10.436, 11.914], [2.057, 3.175, 7.512], [10.387, 9.056, 5.931], [0.901, 9.759, 9.755], [5.102, 0.3, 5.917], [5.203, 5.51, 11.185], [5.566, 8.991, 8.267], [1.394, 4.952, 9.961], [2.34, 10.286, 10.261], [8.623, 3.31, 10.885], [7.103, 7.134, 5.434], [5.823, 6.22, 12.455], [1.957, 2.213, 5.098], [7.701, 3.464, 13.705], [1.336, 4.87, 5.614], [5.834, 9.692, 9.68], [2.842, 9.024, 14.665], [1.914, 3.588, 12.277], [10.274, 6.977, 10.164], [2.724, 1.2, 9.529], [7.313, 10.025, 11.667], [2.916, 0.845, 18.426], [2.951, 2.582, 17.342], [8.145, 10.088, 18.554], [1.158, 7.595, 21.017], [4.696, 0.276, 14.992], [6.69, 4.44, 17.492], [8.158, 6.229, 22.493], [9.908, 4.93, 22.122], [4.66, 2.346, 21.02], [4.66, 6.226, 22.489], [10.092, 6.113, 18.341], [4.812, 2.06, 18.906], [1.056, 3.207, 16.942], [2.944, 6.333, 18.437], [6.406, 10.178, 22.119], [6.411, 4.933, 22.12], [3.35, 5.674, 13.784], [6.316, 0.515, 18.378], [6.406, 8.706, 20.727], [1.644, 2.171, 15.164], [1.157, 2.344, 21.021], [9.556, 4.604, 17.064], [1.157, 9.035, 22.542], [8.156, 0.977, 22.496], [2.774, 0.541, 14.56], [9.869, 0.65, 18.442], [9.906, 10.18, 22.12], [2.909, 3.456, 20.736], [9.908, 3.456, 20.734], [8.155, 9.036, 22.539], [4.661, 3.786, 22.546], [4.374, 5.01, 18.153], [1.393, 4.97, 18.082], [1.095, 7.458, 18.808], [2.465, 10.483, 16.59], [4.654, 0.977, 22.492], [9.908, 8.706, 20.73], [2.908, 8.707, 20.73], [10.201, 7.125, 16.52], [8.157, 7.594, 21.015], [2.654, 3.933, 14.121], [10.096, 9.894, 16.657], [4.657, 7.594, 21.015], [2.909, 4.93, 22.122], [0.971, 2.135, 18.824], [1.159, 6.225, 22.49], [2.988, 7.661, 16.924], [4.871, 3.331, 17.218], [6.353, 9.908, 16.617], [7.877, 4.74, 14.708], [4.583, 8.868, 16.048], [0.997, 4.599, 15.257], [8.159, 3.787, 22.546], [8.426, 2.225, 14.47], [9.905, 6.177, 20.534], [1.192, 10.049, 18.69], [8.158, 2.343, 21.022], [6.454, 1.94, 16.754], [1.157, 3.784, 22.55], [2.9, 0.928, 20.535], [4.496, 10.105, 18.303], [2.908, 6.179, 20.536], [9.904, 0.928, 20.537], [1.276, 8.85, 17.068], [4.658, 9.034, 22.543], [6.405, 0.928, 20.536], [6.235, 6.206, 18.366], [6.108, 7.238, 16.751], [1.155, 0.976, 22.494], [6.41, 6.178, 20.532], [6.411, 3.457, 20.733], [2.906, 10.181, 22.12], [8.233, 2.18, 18.861], [3.534, 7.729, 12.972], [5.289, 7.945, 14.523], [9.824, 5.55, 15.243], [9.867, 1.938, 16.764], [9.722, 0.66, 15.046], [8.122, 8.606, 16.758], [5.476, 5.728, 14.742], [4.332, 3.836, 15.416], [8.14, 10.03, 14.694], [6.211, 2.756, 13.468], [5.329, 1.307, 11.345], [8.213, 6.946, 18.704], [0.747, 10.359, 13.999], [8.13, 3.124, 17.118], [6.601, 0.753, 15.065], [4.649, 7.361, 19.007], [6.933, 8.176, 13.021]]}, "run_times": ["melt and quench of 2 cells with the learned potential PET-MAD, 64 runs (162 atoms): 2,606 to 8,072 s each on 4 vCPUs (AMD EPYC, Intel Xeon).", "r²SCAN relaxation, 128 runs (162 atoms): 84 to 991 s each on 16 vCPUs (AMD EPYC, Intel Xeon).", "HSE06 single point, 4 runs (162 atoms): 425 to 813 s each on 16 vCPUs (AMD EPYC, Intel Xeon)."]}